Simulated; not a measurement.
{"formula": "CaGa2O4", "space_group": "Pna2_1", "property": "point defect", "of": {"defect": "Cl on O's site", "site": ["O", "4a", 0.0921, 0.1338, 0.5157]}, "method": {"name": "HSE06 supercell at one k-point, with the atoms held where r²SCAN left them after a search in PBEsol, and corrected for its size", "program": "VASP 6.6.1, with our DFT code for the band gap and the permittivities, and pydefect 0.10.1 for the correction", "known_error": "Twenty donors' levels were 0.13 eV from measured ones on average, but the eight deeper than 0.1 eV were 0.3 off and the worst 1.2."}, "notes": ["Only the nearest neighbours are listed, so longer bonds may be left out.", "The remaining notes are on the crystal's structure and ground state.", "The gap in r²SCAN is typically 20 to 30% too narrow, by our tests."], "caution": "Some of these results are doubtful; see the notes after them.", "values": {"host_band_gap_eV": 4.87, "stable_charges": null, "transition_levels": [{"charges": "+1/-1", "above_valence_band_eV": null, "below_conduction_band_eV": null}]}, "structure": {"cell": {"a": 10.329, "b": 7.727, "c": 9.133}, "sites": [["Ca", "4a", 0.1144, 0.0027, 0], ["Ca", "4a", 0.1796, 0.4933, 0.0482], ["Ga", "4a", 0.094, 0.6853, 0.6717], ["Ga", "4a", 0.1166, 0.2838, 0.6729], ["Ga", "4a", 0.129, 0.6917, 0.3448], ["Ga", "4a", 0.1517, 0.2399, 0.3458], ["O", "4a", 0.0314, 0.4764, 0.6081], ["O", "4a", 0.0423, 0.2404, 0.8529], ["O", "4a", 0.047, 0.1729, 0.1944], ["O", "4a", 0.0921, 0.1338, 0.5157], ["O", "4a", 0.1798, 0.6578, 0.8443], ["O", "4a", 0.1974, 0.4706, 0.3193], ["O", "4a", 0.2058, 0.7455, 0.5223], ["O", "4a", 0.2037, 0.7946, 0.1789]], "relaxed_in": "r²SCAN", "starting_structure": "a measured one from the Crystallography Open Database"}, "ground_state": {"method": "r²SCAN", "program": "our DFT code", "energy_above_hull_meV_per_atom": 0, "magnetic_order": "none"}, "notes_on_the_results": {"notes": ["Charges from +1 to −1 were calculated, in a supercell of 112 atoms whose images lie 12.0 Å apart. There, at one mean-value k-point, away from Γ, VASP relaxed twelve defect structures with PBEsol, and then, with r²SCAN, the best at each charge that the defect held. A relaxation stops, often at its first step in the second functional, once it is predicted to gain under 4 meV more in the first or 8 meV in the second, and that gain is counted. One that runs out of steps may have up to 50 meV left. The size correction (after Kumagai and Oba) uses a static permittivity of 10.7 to 12.6 by axis. Of three sites it is on the one that is lowest at a charge of +1, by 0.62 and 0.64 eV in PBEsol. Its other charges were started only there, and on another site its levels may differ. Of the eight sites that O has, only three were calculated.", "VASP then ran HSE06 on three of the defect's structures and on the perfect cell, with the atoms held. Those are the states that were stable in r²SCAN or might become so, and the hybrid hasn't tested any other charge. The valence-band top is the perfect cell's highest level, moved by r²SCAN's step from its k-point to the true top, and the gap of 4.9 eV is HSE06's by our DFT code.", "As the Fermi level rises through the gap, the defect's charge seems to go from +1 to −1. (+1/−1) isn't settled: at a charge of 0, the study in r²SCAN, with self-interaction taken out, traps its electron, and the hybrid binds it less than that study does, and by under 0.6 eV if at all, on a structure from that study. Whatever that state's energy, the charges +1 and −1 cross 4.68 eV above the valence-band top and 0.19 eV below the conduction-band bottom, so the donor level is at least that deep. The charge of −1 may not be stable at all, since the state at a charge of 0 may lie lower.", "Counting from the valence-band top, the study from r²SCAN's energies, in the same gap, has (+1/−1) at 4.53 eV.", "At a charge of +1, it has 2 Ga at 2.28 to 2.61 Å and 2 Ca at 2.66 to 2.86 Å, where O had 2 Ga at 1.86 Å and 2 Ca at 2.38 to 2.61 Å, and one Ga atom has moved 0.8 Å away from the defect's site. At a charge of −1, it has 2 Ga at 2.30 to 2.73 Å, 1 O at 2.68 Å and 3 Ca at 2.71 to 3.18 Å, where O had 2 Ga at 1.86 Å and 2 Ca at 2.38 to 2.61 Å (of which 1 Ga is now 3.25 Å away), and lies 1.4 Å off the site.", "At a charge of −1 the extra electrons spread widely from each of the search's usual starting structures that settled in PBEsol, whose conduction band lies too low. So three distorted starting structures were relaxed again at a k-point where that band lies 0.73 eV higher. The lowest structure that kept those electrons localised was relaxed in r²SCAN at the usual k-point, and kept them there too.", "These further numbers aren't settled. A state at a charge of 0 isn't counted, since a carrier is bound less than in r²SCAN with its self-interaction taken out. If it is counted, then by HSE06's own states, at +1, 0 and −1, (+1/0) lies 0.29 eV inside the conduction band.", "HSE06 often makes so wide a gap too narrow, by a few tenths of an eV or, in the widest, by over 2 eV, so levels may lie further from one edge or both than is given, and one just inside the true gap may be missed."]}, "run_times": {"this_property": ["Our DFT code, r²SCAN single point (56 atoms, 3×3×3 k-mesh): 32 s on 4 vCPUs (AMD EPYC 9R05).", "Our DFT code, HSE06 single point (56 atoms, 8 k-points): 94 s on 32 vCPUs (AMD EPYC).", "Our DFT code, r²SCAN single point with band energies (56 atoms, 36 k-points, bands at 4 k-points): 30 s on 16 vCPUs (Intel Xeon).", "Our DFT code, r²SCAN DFPT Γ-point phonons, permittivity and Born charges with their ground state (56 atoms, 3×3×3 k-mesh, further k-points of its own for the field's response): 15 min on 16 vCPUs (Intel Xeon).", "pydefect, finite-size charge corrections, 17 runs: 2 to 5 s each on 4 vCPUs (AMD EPYC), summing to 44 s.", "Its runs, timed or not, include those on the perfect crystal, and the semilocal search for the defect's structures."]}}